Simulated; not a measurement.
{"formula": "Ca3VN3", "space_group": "Cmcm", "property": "point defect", "of": {"defect": "S on N's site", "site": ["N", "8g", 0.1928, 0.6241, 0.25]}, "method": {"name": "DD-RSH-CAM supercell at one k-point, with the atoms held where r²SCAN left them after a search in PBEsol, and corrected for its size", "program": "VASP 6.6.1, with our DFT code for the band gap and the permittivities, and pydefect 0.10.1 for the correction", "known_error": "Seventeen donors' levels were 0.19 eV from measured ones on average, but the six deeper than 0.1 eV were 0.4 off and the worst 1.7."}, "notes": ["VASP then ran DD-RSH-CAM on three of the defect's structures and on the perfect cell, with the atoms held. Those are the states that were stable in r²SCAN or might become so, and the hybrid hasn't tested any other charge. The valence-band top is the perfect cell's highest level, moved by r²SCAN's step from its k-point to the true top, and the gap of 2.3 eV is DD-RSH-CAM's by our DFT code. DD-RSH-CAM's share of exact exchange falls from 100% at short range to 14% at long range, which is the inverse of the crystal's electronic permittivity, and is half way between at 0.4 Å. Where a band edge is made of d levels whose shell isn't full, DD-RSH-CAM's gap can be far too wide: by 1 to 3 eV in the monoxides from MnO to NiO (Liu et al., 2020, J. Phys.: Condens. Matter 32, 015502). In our tests it is 0.7 eV too wide in TiO₂, whose shell is empty, and in LiCoO₂, whose cobalt has no moment, it is 6.5 eV where HSE06 gives 4.2.", "Only the nearest neighbours are listed, so longer bonds may be left out."], "values": {"host_band_gap_eV": 2.32, "stable_charges": [1, 0], "transition_levels": [{"charges": "+1/0", "above_valence_band_eV": 1.23, "below_conduction_band_eV": 1.09}]}, "structure": {"cell": {"a": 8.49, "b": 10.329, "c": 5.053}, "sites": [["Ca", "4c", 0, 0.1083, 0.25], ["Ca", "8g", 0.2138, 0.3848, 0.25], ["V", "4c", 0, 0.6973, 0.25], ["N", "4c", 0, 0.8728, 0.25], ["N", "8g", 0.1928, 0.6241, 0.25]], "relaxed_in": "r²SCAN", "starting_structure": "a measured one from the Crystallography Open Database"}, "ground_state": {"method": "r²SCAN", "program": "our DFT code", "energy_above_hull_meV_per_atom": 0, "magnetic_order": "none"}, "notes_on_the_results": {"notes": ["Charges from +1 to −1 were calculated, in a supercell of 56 atoms whose images lie 9.9 Å apart. There, at one mean-value k-point, away from Γ, VASP relaxed ten defect structures with PBEsol, and then, with r²SCAN, the best at each charge that the defect held. A relaxation stops, often at its first step in the second functional, once it is predicted to gain under 4 meV more in the first or 8 meV in the second, and that gain is counted. One that runs out of steps may have up to 50 meV left. The size correction (after Kumagai and Oba) uses a static permittivity of 14 to 20 by axis. Of two sites it is on the one that is lowest at a charge of +1, by 0.99 eV in PBEsol. Its other charges were started only there, and on another site its levels may differ.", "As the Fermi level rises through the gap, the defect's charge goes from +1 to 0. (+1/0) lies 1.23 eV above the valence-band top and 1.09 eV below the conduction-band bottom. No negative state was found to be stable in the gap (though the crossing (0/−1) lies only 0.46 eV inside the conduction band).", "Counting from the valence-band top, the study from r²SCAN's energies, in HSE06's gap of 1.9 eV, has (+1/0) at 1.00 eV. That puts (+1/0) 0.88 eV below HSE06's conduction-band bottom.", "At a charge of +1, it has 1 V at 2.19 Å, where N had 1 V at 1.80 Å. At a charge of 0, with one unpaired electron and 73% of the atoms' spin on one V, it has 1 V at 2.26 Å and 4 Ca at 2.65 Å, where N had 1 V at 1.80 Å and 4 Ca at 2.48 to 2.61 Å.", "The remaining notes are on the crystal's structure and ground state.", "At its size, the gap in r²SCAN is typically 20 to 40% too narrow, by our tests, and can be under half the real one."]}, "run_times": {"this_property": ["Our DFT code, r²SCAN DFPT permittivity and Born charges with their ground state (14 atoms, 90 k-points, 432-point k-mesh for the density and further k-points of its own for the field's response): 3.5 min on 4 vCPUs (Intel Xeon 6975P-C).", "Our DFT code, RPA@r²SCAN dielectric matrix at one q-point with its ground state (14 atoms, 2 k-points, 924 empty bands, 150 eV screening cutoff): 14 s on 16 vCPUs (AMD EPYC).", "Our DFT code, DD-RSH-CAM single point (14 atoms, 64 k-points): 60 s on 16 vCPUs (AMD EPYC).", "Our DFT code, DD-RSH-CAM's screened stand-in single point with band energies (14 atoms, 64 k-points, bands at 2 k-points): 82 s on 16 vCPUs (AMD EPYC).", "Our DFT code, r²SCAN single point (14 atoms, 48 k-points): 7 s on 4 vCPUs (AMD EPYC).", "Our DFT code, HSE06 single point with band energies (14 atoms, 64 k-points, bands at 2 k-points): 77 s on 16 vCPUs (AMD EPYC).", "Our DFT code, r²SCAN single point with band energies (14 atoms, 90 k-points, bands at 4 k-points): 14 s on 4 vCPUs (AMD EPYC).", "Our DFT code, r²SCAN DFPT Γ-point phonons, permittivity and Born charges with their ground state (14 atoms, 90 k-points, 432-point k-mesh for the density and further k-points of its own for the field's response): 1.8 min on 16 vCPUs (AMD EPYC).", "pydefect, finite-size charge corrections, 12 runs: 2 s each on 4 vCPUs, summing to 24 s.", "Its runs, timed or not, include those on the perfect crystal, and the semilocal search for the defect's structures."]}}